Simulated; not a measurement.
{"formula": "Na3Pb2NbSe6", "space_group": "C2/m", "property": "orbital make-up of the electronic states", "method": {"name": "r²SCAN+rVV10, with Löwdin's projections of the states", "program": "our DFT code", "known_error": "In our tests on 61 crystals, our DFT code and VASP agreed within 0.05 eV on a centre and 1 point on a share nine times in ten, but another choice of orbitals often changes a share by 10 to 60% of itself, and typically moves a centre by 0.1 eV, or by 0.3 for an early metal's d and 0.7 for a metal's p."}, "notes": ["Our DFT code projects the states on free atoms' orbitals, made orthogonal by Löwdin's method, and our own script averages over energy, so counts and shares are approximate.", "A shell's centre is the mean energy of the middle 80% of its filled states, over all its element's atoms, and its marks are the means around their 10% and 90% points. Its count includes its share of the bonds, so a formally empty shell has one too.", "Energies are from the valence-band top, and states are counted down to −17 eV. A shell may have gaps between its marks, so its centre is a mean and needn't be a level. Weight in a distant band can pull a mark far out, and the centre too.", "The shares of the highest filled and the lowest empty state are means over any states that are degenerate with them. Those within 0.3 eV can differ, since a flatter band nearby can outweigh that state.", "The rest of the states lies in shells that aren't named, such as most elements' outer s, or in no orbital, as between the atoms. Most metals' empty p shells aren't projected on, so their neighbours' counts and shares take in part of that weight.", "These states are calculated without spin–orbit coupling, which would split Pb 6p and Se 4p.", "The remaining notes are on the crystal's structure and ground state.", "Without spin–orbit coupling, the gap in r²SCAN+rVV10 of a compound of Pb, Bi or Po can be far wider than the real one, as it is in PbTe and Bi₂Te₃."], "structure": {"cell": {"a": 7.246, "b": 12.537, "c": 7.097, "beta": 110.3}, "sites": [["Na", "2a", 0, 0, 0], ["Na", "4g", 0, 0.3234, 0], ["Pb", "4h", 0, 0.165, 0.5], ["Nb", "2d", 0, 0.5, 0.5], ["Se", "4i", 0.2854, 0, 0.7298], ["Se", "8j", 0.225, 0.3519, 0.7313]], "relaxed_in": "r²SCAN+rVV10", "starting_structure": "a calculated one from the Alexandria database"}, "values": {"filled_shells": {"Pb 6s": {"electrons_per_atom": 1.9, "centre_eV": -7.38, "lower_mark_eV": -9.9, "upper_mark_eV": -1.4}, "Pb 6p": {"electrons_per_atom": 1.7, "centre_eV": null, "lower_mark_eV": null, "upper_mark_eV": -1.7}, "Nb 4d": {"electrons_per_atom": 3.8, "centre_eV": null, "lower_mark_eV": null, "upper_mark_eV": -1.3}, "Se 4p": {"electrons_per_atom": 4.7, "centre_eV": -2.59, "lower_mark_eV": -4.4, "upper_mark_eV": -1.1}}, "shares_within_0.3_eV_of_the_valence_band_top_percent": {"Se 4p": 74, "Pb 6s": 17, "Nb 4d": 6, "Pb 6p": 2, "the rest": 2}, "shares_within_0.3_eV_of_the_conduction_band_bottom_percent": {"Nb 4d": 71, "Se 4p": 17, "Pb 6p": 6, "Pb 6s": 1, "the rest": 5}, "shares_of_the_highest_filled_state_percent": {"Se 4p": 79, "Pb 6s": 19, "the rest": 1}, "shares_of_the_lowest_empty_state_percent": {"Nb 4d": 77, "Se 4p": 11, "Pb 6p": 6, "the rest": 7}}, "ground_state": {"method": "r²SCAN+rVV10", "program": "our DFT code", "energy_above_hull_meV_per_atom": 11, "magnetic_order": "none"}, "notes_on_the_results": {"notes": ["Part of Pb 6p lies far down, among the s bands, which pull its lower mark down to −12.8 eV, and can pull its centre too, which comes out at −4.45 eV, so neither is given as a value.", "Part of Nb 4d lies far down, among the s bands, which pull its lower mark down to −8.2 eV, and can pull its centre too, which comes out at −3.28 eV, so neither is given as a value."]}, "run_times": {"this_property": ["Our DFT code, r²SCAN+rVV10 single point with density of states (12 atoms, 5×5×5 k-mesh, 900-point k-mesh for the density of states): 65 s on 16 vCPUs (Intel Xeon)."]}}